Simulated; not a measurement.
{"formula": "V2O5", "space_group": "Pmmn", "property": "electronic permittivity and Born charges", "method": {"name": "HSE06 perturbation theory, with the ions held, on the structure from r²SCAN+rVV10", "program": "dft", "known_error": "In our tests of HSE06 on 19 crystals without moments, the electronic permittivity was typically 2% from the measured one, and at worst 35% too low."}, "notes": ["The indices and the reflectance, at normal incidence, hold well below the gap and above the vibrations, and the polarisability is by Clausius and Mossotti's relation. A single permittivity is a mean over directions, and the single index and the reflectance follow from the mean electronic permittivity. The principal indices are listed lowest first, and the birefringence is their spread.", "Tensors have x along a and y in the plane of a and b, and a Born tensor is that of the atom at its site's listed position, with a row for each direction of the field. An element's sites are numbered in the structure's order.", "The structure's stability wasn't tested in HSE06.", "The remaining notes are on the crystal's structure and ground state.", "A real form can lie above another if it is made at high pressure or temperature. DFT can also misrank two forms, as r²SCAN puts rutile above anatase, and hcp Co above bcc.", "In our tests on thirteen oxides of pentavalent V, the gap in r²SCAN was from 13% narrower than the measured one to 30% wider, and more often wider."], "caution": "The crystal's structure or ground state is in some doubt; see the notes after the results.", "values": {"electronic_permittivity": 4.71, "refractive_index": 2.17, "principal_refractive_indices": [1.923, 2.231, 2.335], "birefringence": 0.411, "reflectance_below_the_gap": 0.136, "electronic_polarisability_Å3_per_formula_unit": 11.4, "electronic_permittivity_tensor": [[4.98, 0, 0], [0, 5.45, 0], [0, 0, 3.7]], "born_charges_e": [{"site": "V", "mean": 5.56, "tensor": [[6.17, 0, 0], [0, 6.74, -0.61], [0, -0.1, 3.79]]}, {"site": "O1", "mean": -2.97, "tensor": [[-0.97, 0, 0], [0, -7.17, 0], [0, 0, -0.79]]}, {"site": "O2", "mean": -1.23, "tensor": [[-0.59, 0, 0], [0, -0.6, 0.28], [0, 0.1, -2.5]]}, {"site": "O3", "mean": -2.85, "tensor": [[-5.1, 0, 0], [0, -2.56, 0.64], [0, 0.32, -0.89]]}]}, "measured": ["Measured: electronic permittivity 4.", "Measured: refractive index 2.42."], "structure": {"origin_choice": 2, "cell": {"a": 3.535, "b": 11.563, "c": 4.222}, "sites": [["V", "4e", 0.25, 0.1018, 0.1119], ["O", "2a", 0.25, 0.25, 0.0065], ["O", "4e", 0.25, 0.1032, 0.4853], ["O", "4e", 0.25, 0.5687, 0.9962]], "relaxed_in": "r²SCAN+rVV10", "starting_structure": "a measured one from the Crystallography Open Database"}, "ground_state": {"method": "r²SCAN+rVV10", "program": "dft", "energy_above_hull_meV_per_atom": 13, "magnetic_order": "none"}, "notes_on_the_results": {"notes": ["The remaining notes are on the crystal's structure and ground state.", "The crystal's relaxation began in space group Pmn2_1 with 14 atoms in the primitive cell, and ended within 0.03 Å of the higher symmetry of space group Pmmn.", "The crystal lies 13 meV per atom above another structure of this formula, one from our own calculations in space group P4/n."]}, "run_times": {"this_property": ["HSE06 single point (14 atoms, 24 k-points): 35 s on 16 vCPUs (AMD EPYC).", "HSE06 DFPT permittivity and Born charges with their ground state (14 atoms, 24 k-points): 2.7 min on 16 vCPUs (AMD EPYC).", "Together these used 52 vCPU-minutes."]}}